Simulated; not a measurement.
{"formula": "ZrRu4Si2", "space_group": "Pnma", "property": "Mössbauer parameters", "of": {"nucleus": "99Ru"}, "method": {"name": "r²SCAN", "program": "dft", "known_error": "In our tests its isomer shifts missed 11 measured ones by 0.06 mm/s on average, of a range of 1.9."}, "notes": ["The parameters are for atoms at rest. Velocities are for the γ ray of 89.4 keV. The coupling is eQVzz, for the excited level's tabulated quadrupole moment Q of +231 mb (Stone, IAEA, INDC(NDS)-0833, 2021). A site's number counts its element's sites in the structure's order.", "The isomer shift is against Ru metal, from the density at the nucleus by a straight line that is fitted to the measured shifts of 11 sites. Four of those are complex ions, which we calculated in salts of our own choice. We haven't compared this nucleus's calculated couplings with measured ones."], "caution": "The crystal's structure or ground state is in some doubt; see the notes after the results.", "structure": {"cell": {"a": 16.249, "b": 4.095, "c": 6.029}, "sites": [["Zr", "4c", 0.1398, 0.25, -0.0002], ["Ru", "4c", 0.0703, 0.25, 0.5116], ["Ru", "4c", 0.3145, 0.25, 0.7816], ["Ru", "4c", 0.3136, 0.25, 0.2104], ["Ru", "4c", 0.4634, 0.25, 0.6465], ["Si", "4c", 0.2154, 0.25, 0.4978], ["Si", "4c", 0.4596, 0.25, 0.2483]], "relaxed_in": "r²SCAN", "starting_structure": "a guess, made by putting other elements into another crystal's structure, and relaxing or resizing it with learned potentials"}, "values": {"sites": {"Ru1": {"isomer_shift_mm_per_s": -0.43, "quadrupole_coupling_mm_per_s": -0.26, "Vzz_1e21_V_per_m2": -3.41, "asymmetry": 0.24, "Vzz_axis": "at 13° to its shortest bond (to Si)"}, "Ru2": {"isomer_shift_mm_per_s": -0.2, "quadrupole_coupling_mm_per_s": 0.11, "Vzz_1e21_V_per_m2": 1.39, "asymmetry": 0.03, "Vzz_axis": "towards a neighbouring Si"}, "Ru3": {"isomer_shift_mm_per_s": -0.26, "quadrupole_coupling_mm_per_s": 0.32, "Vzz_1e21_V_per_m2": 4.11, "asymmetry": 0.61, "Vzz_axis": "at 67° to its shortest bond (to Si)"}, "Ru4": {"isomer_shift_mm_per_s": -0.22, "quadrupole_coupling_mm_per_s": -0.08, "Vzz_1e21_V_per_m2": -1.04, "asymmetry": 0.2, "Vzz_axis": "at 73° to its shortest bond (to Si)"}}, "mean_isomer_shift_mm_per_s": -0.28}, "ground_state": {"method": "r²SCAN", "program": "dft", "energy_above_hull_meV_per_atom": 0, "magnetic_order": "none"}, "notes_on_the_results": {"notes": ["By Löwdin's projections, Ru1's d orbitals hold 7.45 electrons, and dxy + dx²−y² − (dxz + dyz)/2 − dz² is −0.02, with z along the axis of Vzz; Ru2's d orbitals hold 7.43 electrons, and dxy + dx²−y² − (dxz + dyz)/2 − dz² is +0.08, with z along the axis of Vzz; Ru3's d orbitals hold 7.51 electrons, and dxy + dx²−y² − (dxz + dyz)/2 − dz² is 0.00, with z along the axis of Vzz. These counts move charge from anions to cations, so they compare only between sites with like neighbours, and to about 0.03 electron. A positive imbalance makes Vzz more positive, but uneven p orbitals, which aren't counted, often outweigh it.", "The remaining notes are on the crystal's structure and ground state.", "Learned potentials relaxed some other structures of this formula and put them higher, and DFT didn't calculate them, so one may still be lower."]}, "run_times": {"this_property": ["r²SCAN single point with electric field gradients, 2 runs (28 atoms): 28 s (140 k-points) and 30 s (294 k-points) on 16 vCPUs (Intel Xeon).", "r²SCAN single point (28 atoms, 216 k-points): 62 s on 16 vCPUs (Intel Xeon).", "Together these used 32 vCPU-minutes."]}}